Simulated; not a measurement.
{"material": "P6₃/mmc TiSe(10-10) on Fm-3m BaF₂(110)", "family": "metals on semiconductors and insulators", "design": {"substrate": "BaF2", "film": "TiSe", "fit": 1}, "method": "One abrupt interface between two stoichiometric slabs in vacuum, at 0 K, with the film strained to the substrate. Indices are on the axes of each space group's standard setting. Each crystal was relaxed beforehand in r²SCAN+rVV10 in VASP. The learned potential PET-MAD ranked its faces and endings, and with D3 chose the arrangement, and but for magnetic metals and some other magnets set the film's thinning and inner displacements and each slab's far face, which DFT holds as they are. r²SCAN+rVV10 in our DFT code (PAW, 480 eV, dipole correction) relaxed up to 6 Å on each side of the interface, and the same atoms of each slab alone, for up to three pairs of endings. The values are those of the pair with the highest work of separation less the cost of its two cuts, which is the potential's less what the bare slabs gain in DFT. Band edges are those of the unstrained bulk crystals in HSE06, plus any spin–orbit shift from r²SCAN in VASP, lined up by the atoms' potentials in each slab's middle, and followed to the interface along any field there.", "check_against_measurements": {"summary": "The barriers were compared with published measurements on 249 pairs, whatever face was measured and with a pair's two barriers related by its measured gap, and were 0.45 eV off for electrons and 0.53 for holes (root mean square), with the largest misses on wide gaps. Their differences between two substrates under one metal beat predicting none, though for electrons only narrowly without the gaps of over 5 eV, but those between two metals on one substrate didn't: they were 0.44 eV off against 0.38, though 70% of those measured at 0.2 eV or more had the right sign. The works were compared with those of 62 pairs, mostly from liquid drops on ceramics or glass and then raised by 28% (the median by which the solid metals' calculated surface energies exceed their liquids' measured surface tensions), and were 0.76 J/m² too high on average, most of all on nitrides, SiC and diamond, and their differences were worse than predicting none (1.04 against 0.54 J/m²). The dipole is unchecked. Where two metals' barriers were calculated to differ by 0.65 eV or more, the measured difference was typically a third of that, so a ranking of metals is the calculation's, and may not hold in real contacts. The 25 electron barriers that were calculated at 0.6 eV or less, with 1.5 eV or more for holes, were 0.5 eV too low on average. About a fifth of the library was added after this comparison: most of its magnets, ordered alloys and semimetals, every crystal of over 24 atoms, and those with Pr, Nd or a noble gas. Eleven electron barriers with those metals, seven of them Cr's, were then 0.77 eV off, or 0.43 without Cr on BN, which was 2.2 eV too low. Three more were stopped unfinished.", "properties": {"electron barrier": {"bar": "missed, with an error in a change of substrate of 0.63 eV, against a bar of 0.40 and 1.31 for predicting no change", "least_change_taken_as_resolved": "0.65 eV"}, "hole barrier": {"bar": "missed, with an error in a change of substrate of 0.80 eV, against a bar of 0.40 and 1.71 for predicting no change", "least_change_taken_as_resolved": "0.8 eV"}}, "failed": {"a barrier's change between two metals on one substrate": "an error of 0.44 eV, against a bar of 0.40 and 0.38 for predicting no change", "work of separation": "an error in a change of 1.04 J/m², against a bar of 0.45 and 0.54 for predicting no change"}}, "known_limit": "Against measurements of liquid metals on crystals with a gap, this method's works of separation did worse than predicting no change. They are those of ideal, clean faces, and can be many times the measured ones, above all on diamond, SiC and nitrides. Our DFT code often warns that a k-mesh, which is shifted off Γ, lacks the crystal's symmetry. For 107 bulk crystals with that warning, the HSE06 gaps were within 0.1 eV of VASP's. Its effect on the slabs is untested.", "warnings": ["Nothing tests how far the two crystals would react in time, or whether this interface could be grown. Other faces, endings or oxygen contents can give very different values."], "caution": "Some of these results are doubtful; see the notes after them.", "substrate": {"formula": "BaF2", "space_group": "Fm-3m", "lattice_lengths_A": [6.155, 6.155, 6.155], "face": "(110)", "cells_in_the_ending": 1, "outer_planes_before_relaxing": "BaF₂, BaF₂ at 2.2 Å", "on_the_relaxed_bare_face": "each element's outermost atom lies at a depth of 0.0 Å for F and 0.1 Å for Ba", "hse06_gap_eV": 8.84, "r2scan_rvv10_gap_without_spin_orbit_coupling_eV": 7.31, "spin_orbit_coupling_included": true, "bare_ionisation_energy_eV": 8.22, "bare_electron_affinity_eV": -0.62}, "film": {"formula": "TiSe", "space_group": "P6_3/mmc", "lattice_lengths_A": [3.415, 3.415, 6.753], "face": "(10-10)", "cells_in_the_ending": 1, "outer_planes_before_relaxing": "Se, Ti₂ at 1.0 Å, Se at 2.0 Å, Se at 3.0 Å", "on_the_relaxed_bare_face": "each element's outermost atom lies at a depth of 0.0 Å for Se and 1.3 Å for Ti", "note": "The lattice lengths are the unstrained crystal's, and the bare levels the strained film's.", "bare_work_function_eV": 3.99}, "fit": "6 cells of TiSe(10-10) on 5 of BaF₂(110), with [1-21-3] along [1-1-2], in 133.9 Å² and 231 atoms; the film is strained by +1.0% and −4.2% in the plane and +2.1% along its normal", "values": {"electron_barrier_eV": 4.43, "hole_barrier_eV": 4.4, "work_of_separation_J_per_m2": 0.2, "shortest_distance_across_A": 3.22, "interface_dipole_eV": 0.18}, "standard_errors": {}, "definitions": {"electron_barrier_eV": "The substrate's conduction edge less the Fermi level.", "hole_barrier_eV": "The Fermi level less the substrate's valence edge.", "work_of_separation_J_per_m2": "The energy to part the interface into two relaxed slabs, with the film still strained.", "shortest_distance_across_A": "The shortest distance between an atom of the substrate and one of the film.", "interface_dipole_eV": "How far joining raises the film's levels against the substrate's, from where a common vacuum level puts them."}, "search": ["the learned potential PET-MAD, with D3's dispersion, relaxed 32 placings, and has a work of separation of 0.17 J/m² for this one", "BaF₂ ends, before relaxing and in one cell of its face, in BaF₂, BaF₂ at 2.2 Å", "TiSe ends, before relaxing and in one cell of its face, in Se, Ti₂ at 1.0 Å, Se at 2.0 Å, Se at 3.0 Å"], "other_endings": [], "bonding": "shortest distance across 3.22 Å (Se–F, the film's atom first); contacts within 1.17 times their covalent radii and 0.7 Å of both atoms' shortest: Se–Ba 4.5 per nm² at 3.50–3.83 Å", "structure": {"cell_A": [[4.352, 6.155, 0.0], [-13.057, 12.31, 0.0], [0.0, 0.0, 44.8]], "symbols": "Ba F F Ba F F Ba F F Ba F F Ba F F Ba F F Ba F F Ba F F Ba F F Ba F F Ba F F Ba F F Ba F F Ba F F Ba F F Ba F F Ba F F Ba F F Ba F F Ba F F Ba F F Ba F F Ba F F Ba F F Ba F F Ba F F Ba F F Ba F F Ba F F Ba F F Ba F F Ba F F Ba F F Ba F F Ba F F Ba F F Ba F F Ba F F Ba F F Ba F F Ba F F Ba F F Ba F F Ba F F Ba F F Se Ti Ti Se Se Ti Ti Se Se Ti Ti Se Se Ti Ti Se Se Ti Ti Se Se Ti Ti Se Se Ti Ti Se Se Ti Ti Se Se Ti Ti Se Se Ti Ti Se Se Ti Ti Se Se Ti Ti Se Se Ti Ti Se Se Ti Ti Se Se Ti Ti Se Se Ti Ti Se Se Ti Ti Se Se Ti Ti Se Se Ti Ti Se Se Ti Ti Se Se Ti Ti Se Se Ti Ti Se Se Ti Ti Se Se Ti Ti Se", "substrate_atoms": 135, "positions_from_the_learned_potential_A": [[-8.71, 12.31, 6.63], [-6.53, 13.73, 6.55], [-10.88, 10.89, 6.54], [-6.53, 15.39, 8.61], [-8.71, 16.94, 8.69], [-8.7, 13.84, 8.69], [-8.71, 12.31, 10.88], [-6.53, 13.86, 10.85], [-10.88, 10.77, 10.85], [-6.53, 15.39, 13.05], [-8.7, 16.93, 13.05], [-8.7, 13.85, 13.05], [-8.7, 12.31, 15.22], [-6.53, 13.85, 15.22], [-10.88, 10.77, 15.22], [-6.53, 15.39, 17.4], [-8.7, 16.93, 17.4], [-8.7, 13.85, 17.4], [-8.71, 12.31, 19.57], [-6.53, 13.85, 19.59], [-10.88, 10.76, 19.59], [-6.54, 15.38, 21.83], [-8.72, 16.94, 21.75], [-8.7, 13.83, 21.76], [-8.7, 12.29, 23.82], [-6.54, 13.75, 23.93], [-10.9, 10.88, 23.85], [-4.35, 6.16, 6.63], [-2.18, 7.58, 6.55], [-2.18, 10.89, 6.54], [-2.18, 9.23, 8.61], [-4.35, 10.78, 8.69], [-4.35, 7.68, 8.69], [-4.35, 6.16, 10.88], [-2.18, 7.7, 10.85], [-2.18, 10.77, 10.85], [-2.18, 9.23, 13.05], [-4.35, 10.77, 13.05], [-4.35, 7.69, 13.05], [-4.35, 6.16, 15.22], [-2.18, 7.69, 15.22], [-2.18, 10.77, 15.22], [-2.18, 9.23, 17.4], [-4.35, 10.77, 17.4], [-4.35, 7.69, 17.4], [-4.35, 6.16, 19.57], [-2.17, 7.69, 19.58], [-2.18, 10.77, 19.58], [-2.18, 9.23, 21.8], [-4.37, 10.76, 21.74], [-4.36, 7.68, 21.75], [-4.36, 6.16, 23.81], [-2.2, 7.61, 23.84], [-2.16, 10.86, 23.83], [-4.35, 12.31, 6.63], [-6.53, 7.58, 6.55], [-6.53, 10.89, 6.54], [-6.53, 9.23, 8.61], [-8.71, 10.78, 8.69], [-4.35, 13.84, 8.69], [-4.35, 12.31, 10.88], [-6.53, 7.7, 10.85], [-6.53, 10.77, 10.85], [-6.53, 9.23, 13.05], [-8.7, 10.77, 13.05], [-4.35, 13.85, 13.05], [-4.35, 12.31, 15.22], [-6.53, 7.69, 15.22], [-6.53, 10.77, 15.22], [-6.53, 9.23, 17.4], [-8.7, 10.77, 17.4], [-4.35, 13.85, 17.4], [-4.36, 12.31, 19.57], [-6.53, 7.7, 19.6], [-6.53, 10.76, 19.6], [-6.53, 9.22, 21.86], [-8.7, 10.77, 21.77], [-4.35, 13.84, 21.76], [-4.35, 12.29, 23.81], [-6.53, 7.58, 23.93], [-6.52, 10.85, 23.96], [4.35, 6.16, 6.63], [-10.88, 13.73, 6.55], [2.18, 4.73, 6.54], [2.17, 3.08, 8.61], [-0.0, 4.63, 8.69], [0.0, 1.53, 8.69], [4.35, 6.16, 10.88], [-10.88, 13.86, 10.85], [2.18, 4.61, 10.85], [-10.88, 15.39, 13.05], [0.0, 4.62, 13.05], [0.0, 1.54, 13.05], [0.0, 0.0, 15.22], [-10.88, 13.85, 15.22], [2.18, 4.62, 15.22], [2.18, 3.08, 17.4], [0.0, 4.62, 17.4], [0.0, 1.54, 17.4], [-0.0, 0.0, 19.57], [-10.88, 13.86, 19.6], [2.18, 4.61, 19.59], [-10.88, 15.39, 21.84], [0.0, 4.63, 21.77], [-0.01, 1.53, 21.76], [4.34, 6.16, 23.81], [-10.86, 13.74, 23.86], [2.18, 4.71, 23.93], [-0.0, 6.16, 6.63], [2.18, 7.58, 6.55], [-2.18, 4.73, 6.54], [-2.18, 3.08, 8.61], [-4.35, 4.63, 8.69], [0.0, 7.68, 8.69], [-0.0, 6.16, 10.88], [2.18, 7.7, 10.85], [-2.18, 4.61, 10.85], [-2.18, 3.08, 13.05], [-4.35, 4.62, 13.05], [0.0, 7.69, 13.05], [0.0, 6.16, 15.22], [2.18, 7.69, 15.22], [-2.18, 4.62, 15.22], [-2.18, 3.08, 17.4], [-4.35, 4.62, 17.4], [0.0, 7.69, 17.4], [0.0, 6.15, 19.57], [2.18, 7.71, 19.6], [-2.17, 4.61, 19.6], [-2.18, 3.09, 21.86], [-4.34, 4.63, 21.75], [0.02, 7.69, 21.75], [-0.0, 6.17, 23.82], [2.17, 7.61, 23.96], [-2.19, 4.73, 23.93], [-8.07, 13.76, 38.26], [-10.07, 14.62, 36.93], [-7.53, 15.98, 36.92], [-10.98, 12.22, 36.26], [-8.8, 15.29, 34.96], [2.04, 3.73, 34.14], [-8.03, 17.63, 34.14], [-10.25, 10.68, 33.08], [-8.08, 13.75, 32.11], [-10.21, 14.56, 31.04], [-7.4, 16.02, 31.04], [-10.98, 12.22, 30.25], [-8.8, 15.3, 28.93], [-9.71, 12.91, 28.3], [-6.46, 14.62, 28.27], [-10.25, 10.69, 26.96], [-9.52, 16.84, 38.26], [1.54, 5.39, 36.93], [-0.28, 0.59, 36.92], [0.63, 2.99, 36.26], [2.8, 6.06, 34.96], [0.59, 6.8, 34.14], [-0.78, 2.24, 34.14], [-11.7, 13.76, 33.08], [-9.53, 16.84, 32.11], [1.4, 5.32, 31.03], [-0.15, 0.65, 31.04], [0.63, 2.98, 30.22], [2.81, 6.06, 28.92], [1.91, 3.67, 28.27], [-7.89, 17.67, 28.3], [-11.7, 13.75, 26.96], [2.08, 7.61, 38.26], [0.09, 8.46, 36.93], [-1.73, 3.67, 36.92], [-0.82, 6.06, 36.26], [-3.0, 2.98, 34.96], [-0.87, 9.88, 34.14], [-2.23, 5.32, 34.14], [-0.1, 4.52, 33.08], [2.08, 7.6, 32.11], [-0.05, 8.4, 31.03], [-1.6, 3.72, 31.03], [-0.83, 6.06, 30.23], [-3.0, 2.99, 28.92], [0.45, 6.76, 28.29], [-0.65, 2.3, 28.27], [-0.09, 4.53, 26.96], [-3.72, 4.53, 38.26], [-1.36, 11.54, 36.93], [-3.18, 6.74, 36.92], [-2.27, 9.14, 36.26], [-4.45, 6.06, 34.96], [-6.67, 6.8, 34.14], [-3.68, 8.4, 34.14], [-1.55, 7.6, 33.08], [-3.72, 4.52, 32.1], [-1.5, 11.48, 31.03], [-3.05, 6.8, 31.03], [-2.27, 9.14, 30.23], [-4.45, 6.06, 28.91], [-1.0, 9.83, 28.27], [-2.1, 5.38, 28.28], [-1.53, 7.61, 26.94], [-5.17, 7.61, 38.26], [-7.17, 8.46, 36.93], [-4.63, 9.82, 36.92], [-3.72, 12.22, 36.26], [-5.9, 9.14, 34.96], [-8.12, 9.88, 34.14], [-5.13, 11.47, 34.14], [-3.0, 10.68, 33.08], [-5.18, 7.6, 32.1], [-7.3, 8.41, 31.03], [-4.5, 9.87, 31.04], [-3.73, 12.22, 30.23], [-5.9, 9.14, 28.92], [-6.8, 6.74, 28.27], [-3.54, 8.45, 28.27], [-3.01, 10.68, 26.94], [-6.62, 10.68, 38.26], [-8.62, 11.54, 36.93], [-6.08, 12.9, 36.92], [-9.53, 9.14, 36.26], [-7.35, 12.22, 34.96], [-9.57, 12.96, 34.14], [-6.58, 14.55, 34.14], [-4.45, 13.76, 33.08], [-6.62, 10.68, 32.1], [-8.75, 11.46, 31.03], [-5.95, 12.97, 31.04], [-9.53, 9.14, 30.22], [-7.35, 12.22, 28.92], [-8.24, 9.84, 28.28], [-4.99, 11.52, 28.28], [-4.45, 13.77, 26.97]], "relaxed_positions_A": [[-8.71, 12.31, 6.63], [-6.53, 13.73, 6.55], [-10.88, 10.89, 6.54], [-6.53, 15.39, 8.61], [-8.71, 16.94, 8.69], [-8.7, 13.84, 8.69], [-8.71, 12.31, 10.88], [-6.53, 13.86, 10.85], [-10.88, 10.77, 10.85], [-6.53, 15.39, 13.05], [-8.7, 16.93, 13.05], [-8.7, 13.85, 13.05], [-8.7, 12.31, 15.22], [-6.53, 13.85, 15.22], [-10.88, 10.77, 15.22], [-6.53, 15.39, 17.4], [-8.7, 16.93, 17.4], [-8.7, 13.85, 17.4], [-8.71, 12.31, 19.56], [-6.53, 13.85, 19.59], [-10.88, 10.76, 19.59], [-6.54, 15.38, 21.82], [-8.72, 16.94, 21.75], [-8.7, 13.83, 21.75], [-8.71, 12.29, 23.82], [-6.56, 13.75, 23.92], [-10.91, 10.88, 23.82], [-4.35, 6.16, 6.63], [-2.18, 7.58, 6.55], [-2.18, 10.89, 6.54], [-2.18, 9.23, 8.61], [-4.35, 10.78, 8.69], [-4.35, 7.68, 8.69], [-4.35, 6.16, 10.88], [-2.18, 7.7, 10.85], [-2.18, 10.77, 10.85], [-2.18, 9.23, 13.05], [-4.35, 10.77, 13.05], [-4.35, 7.69, 13.05], [-4.35, 6.16, 15.22], [-2.18, 7.69, 15.22], [-2.18, 10.77, 15.22], [-2.18, 9.23, 17.4], [-4.35, 10.77, 17.4], [-4.35, 7.69, 17.4], [-4.35, 6.16, 19.55], [-2.17, 7.69, 19.58], [-2.18, 10.78, 19.57], [-2.18, 9.23, 21.78], [-4.37, 10.77, 21.75], [-4.37, 7.68, 21.74], [-4.35, 6.16, 23.79], [-2.2, 7.59, 23.78], [-2.15, 10.88, 23.8], [-4.35, 12.31, 6.63], [-6.53, 7.58, 6.55], [-6.53, 10.89, 6.54], [-6.53, 9.23, 8.61], [-8.71, 10.78, 8.69], [-4.35, 13.84, 8.69], [-4.35, 12.31, 10.88], [-6.53, 7.7, 10.85], [-6.53, 10.77, 10.85], [-6.53, 9.23, 13.05], [-8.7, 10.77, 13.05], [-4.35, 13.85, 13.05], [-4.35, 12.31, 15.22], [-6.53, 7.69, 15.22], [-6.53, 10.77, 15.22], [-6.53, 9.23, 17.4], [-8.7, 10.77, 17.4], [-4.35, 13.85, 17.4], [-4.36, 12.31, 19.56], [-6.54, 7.7, 19.6], [-6.53, 10.76, 19.6], [-6.53, 9.23, 21.86], [-8.69, 10.77, 21.76], [-4.35, 13.84, 21.77], [-4.35, 12.3, 23.82], [-6.51, 7.6, 23.96], [-6.53, 10.85, 23.99], [4.35, 6.16, 6.63], [-10.88, 13.73, 6.55], [2.18, 4.73, 6.54], [2.17, 3.08, 8.61], [-0.0, 4.63, 8.69], [0.0, 1.53, 8.69], [4.35, 6.16, 10.88], [-10.88, 13.86, 10.85], [2.18, 4.61, 10.85], [-10.88, 15.39, 13.05], [0.0, 4.62, 13.05], [0.0, 1.54, 13.05], [0.0, 0.0, 15.22], [-10.88, 13.85, 15.22], [2.18, 4.62, 15.22], [2.18, 3.08, 17.4], [0.0, 4.62, 17.4], [0.0, 1.54, 17.4], [-0.0, 0.01, 19.56], [-10.88, 13.86, 19.6], [2.17, 4.62, 19.59], [-10.88, 15.4, 21.83], [-0.0, 4.63, 21.77], [-0.02, 1.54, 21.76], [4.35, 6.18, 23.81], [-10.85, 13.75, 23.83], [2.19, 4.71, 23.93], [-0.0, 6.16, 6.63], [2.18, 7.58, 6.55], [-2.18, 4.73, 6.54], [-2.18, 3.08, 8.61], [-4.35, 4.63, 8.69], [0.0, 7.68, 8.69], [-0.0, 6.16, 10.88], [2.18, 7.7, 10.85], [-2.18, 4.61, 10.85], [-2.18, 3.08, 13.05], [-4.35, 4.62, 13.05], [0.0, 7.69, 13.05], [0.0, 6.16, 15.22], [2.18, 7.69, 15.22], [-2.18, 4.62, 15.22], [-2.18, 3.08, 17.4], [-4.35, 4.62, 17.4], [0.0, 7.69, 17.4], [0.0, 6.15, 19.57], [2.18, 7.71, 19.6], [-2.17, 4.61, 19.6], [-2.18, 3.08, 21.86], [-4.34, 4.63, 21.74], [0.02, 7.69, 21.75], [-0.01, 6.16, 23.83], [2.17, 7.62, 23.99], [-2.2, 4.71, 23.95], [-8.07, 13.77, 38.3], [-10.07, 14.63, 36.96], [-7.53, 15.99, 36.96], [-10.97, 12.23, 36.3], [-8.8, 15.3, 35.0], [2.04, 3.74, 34.17], [-8.03, 17.64, 34.18], [-10.25, 10.69, 33.12], [-8.07, 13.77, 32.1], [-10.22, 14.54, 31.0], [-7.39, 16.07, 31.0], [-10.97, 12.23, 30.17], [-8.8, 15.3, 28.95], [-9.66, 12.96, 28.24], [-6.52, 14.64, 28.2], [-10.23, 10.71, 26.96], [-9.52, 16.85, 38.3], [1.54, 5.4, 36.96], [-0.28, 0.6, 36.96], [0.63, 3.0, 36.3], [2.81, 6.07, 35.0], [0.59, 6.81, 34.17], [-0.78, 2.25, 34.18], [-11.7, 13.77, 33.12], [-9.53, 16.84, 32.1], [1.39, 5.32, 31.0], [-0.13, 0.68, 31.01], [0.63, 3.0, 30.15], [2.81, 6.07, 28.93], [1.97, 3.67, 28.21], [-7.94, 17.64, 28.24], [-11.72, 13.74, 26.98], [2.09, 7.61, 38.3], [0.09, 8.47, 36.96], [-1.73, 3.68, 36.96], [-0.82, 6.07, 36.3], [-3.0, 2.99, 35.0], [-0.86, 9.89, 34.17], [-2.23, 5.33, 34.18], [-0.09, 4.53, 33.12], [2.08, 7.61, 32.1], [-0.06, 8.37, 31.0], [-1.58, 3.75, 31.0], [-0.83, 6.07, 30.16], [-3.01, 3.0, 28.93], [0.51, 6.8, 28.25], [-0.71, 2.3, 28.22], [-0.08, 4.54, 26.98], [-3.72, 4.54, 38.3], [-1.36, 11.55, 36.96], [-3.18, 6.75, 36.96], [-2.27, 9.15, 36.3], [-4.45, 6.07, 35.0], [-6.67, 6.81, 34.17], [-3.68, 8.41, 34.18], [-1.55, 7.61, 33.12], [-3.72, 4.53, 32.1], [-1.51, 11.48, 30.99], [-3.04, 6.84, 31.01], [-2.27, 9.15, 30.16], [-4.44, 6.08, 28.93], [-0.95, 9.87, 28.21], [-2.15, 5.35, 28.22], [-1.53, 7.61, 26.97], [-5.17, 7.61, 38.3], [-7.16, 8.47, 36.96], [-4.63, 9.83, 36.96], [-3.72, 12.23, 36.3], [-5.9, 9.15, 35.0], [-8.12, 9.89, 34.17], [-5.13, 11.48, 34.18], [-3.0, 10.69, 33.12], [-5.17, 7.61, 32.1], [-7.32, 8.39, 31.01], [-4.48, 9.92, 31.0], [-3.72, 12.23, 30.16], [-5.9, 9.14, 28.93], [-6.74, 6.76, 28.22], [-3.6, 8.45, 28.22], [-3.01, 10.69, 26.95], [-6.62, 10.69, 38.3], [-8.62, 11.55, 36.96], [-6.08, 12.91, 36.96], [-9.52, 9.15, 36.3], [-7.35, 12.23, 35.0], [-9.57, 12.97, 34.17], [-6.58, 14.56, 34.18], [-4.45, 13.77, 33.12], [-6.62, 10.69, 32.1], [-8.76, 11.46, 31.0], [-5.93, 12.98, 31.01], [-9.53, 9.15, 30.15], [-7.35, 12.25, 28.93], [-8.19, 9.87, 28.23], [-5.05, 11.49, 28.24], [-4.45, 13.77, 26.99]], "largest_force_eV_per_A": 0.058}, "notes_on_the_results": {"warnings": ["The calculated cell of TiSe differs in shape from its measured one by over 5%, so the fit and the strains may not be the real crystal's."]}, "run_times": ["structure search with the learned potential PET-MAD and D3 (231 atoms): 160 s on 16 vCPUs (Intel Xeon).", "r²SCAN+rVV10 potentials and edges of a bulk crystal in our DFT code (3 atoms): 10 s on 16 vCPUs (AMD EPYC).", "HSE06 band edges of a bulk crystal in our DFT code (3 atoms): 6 s on 16 vCPUs (AMD EPYC).", "r²SCAN+rVV10 relaxation of a slab in our DFT code, 3 runs (96 to 231 atoms): 228 to 1,252 s each on 16 vCPUs (Intel Xeon).", "r²SCAN+rVV10 single point of a slab in our DFT code (231 atoms): 339 s on 60 vCPUs (Intel Xeon).", "r²SCAN+rVV10 single point of a slab in our DFT code, 2 runs (96 to 135 atoms): 108 to 345 s each on 16 vCPUs (Intel Xeon)."]}